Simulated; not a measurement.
{"series": "The hops that limit the travel of guests with a vacancy of Zn in zinc-blende ZnTe, at the charge -1", "what_changes": "the guest", "about": "These values are gathered from the members' own records, and the series may have further members that aren't given here. A pair of members is compared in the methods that have both. The methods disagree on it if two put it in opposite orders, each by more than any stated margin, and it's otherwise too close to tell if one is within that margin. Signs are counted likewise. A percentage is null where the mean size is within the margin. Agreement between methods doesn't show that they're right.", "quantities": [{"quantity": "the migration volume, in Å³", "methods_and_checks": ["Plane-wave PAW DFT, from supercells' stresses, with each method on its own lattice. This kind missed its check against measurements. The main methods missed five measured migration volumes, all small, by 93% of their mean size on average. Only one was in a host with a gap, germanium, where r²SCAN has the right sign but over twice the size. No saddle's anisotropy was checked. A migration volume can depend on the supercell's size, mostly in oxides and Ge. In r²SCAN a larger supercell changed 13 of 77 migration volumes by over 10% and 0.5 Å³, with a median of 19% among those. Ten of them were among the 32 in oxides, and two among the five in Ge."], "members": [{"member": "Al on a site of Zn paired with a vacancy of Zn", "note": "The atom that moves most is Al.", "r²SCAN": -6.7, "HSE06": -7.7, "PBEsol": -6.5}, {"member": "Ga on a site of Zn paired with a vacancy of Zn", "note": "The atom that moves most is Ga.", "r²SCAN": -2.5, "HSE06": -3.5, "PBEsol": -0.9}, {"member": "In on a site of Zn paired with a vacancy of Zn", "note": "The atom that moves most is Zn.", "r²SCAN": -2.5, "HSE06": -2.5, "PBEsol": -1.8}, {"member": "Sc on a site of Zn paired with a vacancy of Zn", "note": "The atom that moves most is Zn.", "r²SCAN": 16.1, "HSE06": 16.7, "DD-r²SCAN": 16.3}], "agreement": {"margin": 0.7, "all methods": {"on_each_member's_sign": {"agree": 4, "disagree": 0}, "on_each_pair's_order": {"agree": 5, "disagree": 1}}, "HSE06 against r²SCAN": {"on_each_member's_sign": {"agree": 4, "disagree": 0}, "on_each_pair's_order": {"agree": 5, "disagree": 0, "too_close_to_tell": 1}, "mean_difference": -0.35, "mean_absolute_difference_as_percent_of_the_mean_size": 9.4, "mean_absolute_difference_in_changes_between_members_as_percent_of_their_mean_size": 8.5}, "PBEsol against r²SCAN": {"on_each_member's_sign": {"agree": 3, "disagree": 0}, "on_each_pair's_order": {"agree": 2, "disagree": 0, "too_close_to_tell": 1}, "mean_difference": 0.833, "mean_absolute_difference_as_percent_of_the_mean_size": 21.4, "mean_absolute_difference_in_changes_between_members_as_percent_of_their_mean_size": 33.3}}}]}